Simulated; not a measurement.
{"film": "amorphous InGaZnO₄ of low density (5.53 g/cm³)", "defect": "one H in an oxygen vacancy", "series": "Single H atoms in oxygen vacancies in amorphous InGaZnO₄ of low density (5.53 g/cm³), from site to site", "method": "Plane-wave PAW DFT in our DFT code, at the one k-point (¼, ¼, ¼) and at the film's own fixed lattice. r²SCAN found the structures, with the middle of a smooth cutoff at 330 eV in the searches and then at 540 eV. HSE06, DD-PBE0 and HISS are single points at those structures, at 510 eV. DD-PBE0 has 1/ε∞ = 0.292 of exact exchange, by the film's calculated ε∞, and HISS is a double range-separated hybrid. An even number of electrons was relaxed without spin, and then tested for a lower magnetic state in r²SCAN, but in the hybrids only at saddles with a narrow gap. \"HSE06, relaxed\" is no single point, but has each structure converged again in HSE06. At each charge DFT relaxed starting structures about the site, and for a full shell that stayed there a learned potential proposed more. The lowest form at the site was taken, which needn't be the lowest in the cell. Where hops were searched, it then settled, step by step, into any lower minimum that it reaches with its electrons kept, either over less than 0.2 eV or, if that minimum is no hop away, by a way no higher than its lowest hop. Values are for the settled form unless they say otherwise. Only forms with the H on metal were searched, and a hydroxyl beside trapped electrons may lie lower. Further electrons count as the defect's if a metal within 4.2 Å of the H has a good share of them, so their trap may be a new bond beside it. Some starts at −1 moved metals or an O by 1 to 3 Å to make room for one, and how fast such a form arises is unknown. The learned potential followed up only the first round of those starts, and only where that gave a new or lower form. A formation energy has the Fermi level at the conduction edge, counts O from ½O₂ and H from ½H₂ at rest, and has Kumagai and Oba's correction for a charge's images. A level (q/q′) is the Fermi level at which those charges tie. Levels are counted from the same method's conduction edge in the perfect cell, with its atoms at rest, so a negative one is in the gap and a positive one in the band. That edge is at Γ, from a 2×2×2 mesh. Electrons that spread over more than a quarter of the atoms are the band's, and give no value. Atoms' shares and charges, lengths and harmonic wavenumbers are r²SCAN's. A free energy adds the ideal gas and three modes for each atom that comes or goes, and no other change in the film's vibrations or edges. To see whether the glass itself had relaxed, each full shell's form was undone, with any missing O put back in the best of up to 25 holes. A form one hop away wasn't, and may include such a gain. It's the end of one of the lowest few hops, and others may end lower. In, Ga and Zn count as bonded to O within 2.65, 2.35 and 2.5 Å, and to H within 2.45, 2.2 and 2.25. A bond to O is broken or made if it passes that by 0.15 Å on both sides. Coordinates are in Å from the O, the vacant site, the H or the middle of two H.", "film's_making": "The film is modelled by 8 cubic, periodic and stoichiometric cells of 168 atoms, with no surface and no hydrogen of their own. A learned potential cooled each from a melt, at 10 K/ps from 1,900 to 700 K, in a swollen box that it then released, which left it less dense, with wider voids. r²SCAN relaxed the cells to zero pressure, though a cube keeps a shear stress of about 1 GPa, and aged them: it put a vacancy (neutral, and +2) or a proton at each O, or a hydride beside each metal atom, relaxed, undid that and relaxed again, and kept any form that was over 0.04 eV lower with no O–O or metal–metal bond. A wider search can still find lower ones. A sputtered or ALD film isn't made so, and its structure may differ.", "known_errors": "At 34 sites r²SCAN's search was repeated with twice the effort and another seed. Of their 60 forms, 49 kept their energy within 0.05 eV. Seven came out lower, by up to 0.4 eV (about 30% of r²SCAN's gap), and four higher, by up to 0.75. Forms in five compositions were relaxed again in cells eight times as large, in r²SCAN at the lower cutoff and with no new search. Some bare vacancies then gave their electrons to the band, and fell by 0.4 to 1.5 eV (30% of r²SCAN's gap or more), so the small cell can hold forms that a film wouldn't. They were all three neutral ones whose filled level lay within 0.3 eV of the conduction edge, three of 13 from there to 0.7, and seven of nine at +1 within 0.6, but none of 13 deeper forms. With electrons kept at the defect, 39 levels moved by 0.05 eV (root mean square; 4% of that gap), and 81 formation energies by 0.06, but 20 others, in which more than five atoms move over 0.5 Å, by 0.18 (15%). At the same structures, 16 r²SCAN levels differed in VASP by 0.04 eV, and 40 formation energies by 0.07 (root mean squares; 3 and 5% of the gap). From each method's conduction edge, 29 levels lay on average 0.57 eV higher in r²SCAN than in the RPA with G₀W₀'s edge, and 0.40 higher in HSE06 (19 and 14% of G₀W₀'s gap). DD-PBE0's and HISS's differed from the RPA's by 2 and 5% of it (root mean squares), though their gaps are 17% wider. Those tests were made before starts that rearrange the film were added at −1. With about twice the starts, that form's energy then stayed within 0.05 eV at 11 of 16 sites, fell at two, by up to 0.7 eV (about half of r²SCAN's gap), and rose at three, by up to 0.5. In cells eight times as large, 20 forms with two electrons trapped beside one H were relaxed again too. Five of the nine whose filled level lay over r²SCAN's conduction edge or within 0.3 eV of it gave them to the band, but none of 11 deeper ones. With their electrons kept, their levels moved by 0.05 eV (root mean square; 3% of r²SCAN's gap). ", "lab_check": "We found no measured thermodynamic level or formation energy of this defect in an amorphous film, so those and their trends with composition are unchecked. In crystalline ZnO, r²SCAN makes H on an O site a shallow donor, as is observed. Five of hydrogen's harmonic wavenumbers in crystalline ZnO and In₂O₃ were 5.3% from measured ones in r²SCAN (root mean square, with the stretches' anharmonicity taken out), which just misses our bar of 5%. This defect's two were 8% low and 5% high. HSE06's gap of amorphous InGaZnO₄ is 21% under measured ones, and DD-PBE0's and HISS's are 8 to 9% over.", "cell": {"atoms": "In24 Ga24 Zn24 O96", "side_Å": 13.27, "film's_density_g/cm³": 5.53}, "site": "cell 6, site 106 (In2Ga), an O that was chosen at random, apart from its cell's others", "that_O_in_the_perfect_film": {"its_metals_(and_how_many_O_each_has)": "Ga at 1.89 Å (4 O), In at 2.06 Å (5 O), In at 2.16 Å (6 O)", "Bader_charge_e": -1.27, "electron's_potential_energy_over_the_mean_at_O_eV": -0.28, "atoms_within_3.5_Å_xyz": "O 0.00 0.00 0.00; Ga -0.37 -1.45 1.15; In 1.48 1.35 0.47; In 0.23 -1.13 -1.83; O -0.08 -2.62 -0.28; O 3.04 -0.13 0.36; O 0.04 2.72 1.61; O -2.17 -1.82 1.43; O 0.27 -1.42 2.88; O -0.79 -0.15 -3.37"}, "cell's_gap_eV": {"r²SCAN": 1.4, "HSE06": 2.57, "DD-PBE0": 3.68, "HISS": 3.44, "HSE06, relaxed": 2.65}, "calculated_static_permittivity_in_the_correction": 11.0, "charges": [{"charge": "+1", "starting_structures": "26", "hydrogen_is": "H on metal", "hydrogen": [{"nearest_O_Å": 2.855, "its_metals": "In at 1.82 Å (4 O), In at 1.95 Å (5 O)", "Bader_charge_e": -0.41}], "from_the_chosen_site_Å": 1.13, "film's_change": {"furthest_move": "Ga by 1.06 Å", "move_over_0.5_Å": "1 Ga and 3 O", "bonds_broken": "2 In–O", "bonds_made": "1 Ga–O"}, "atoms_within_3.5_Å_xyz": "H 0.00 0.00 0.00; In 1.13 0.79 1.18; In -0.07 -1.64 -1.06; O -0.14 -2.78 0.65; O -1.24 -0.77 -2.54; O 2.62 -0.75 1.20; O 1.39 2.70 0.44; O -0.39 2.05 2.36; O -1.48 2.12 -1.91; O 2.03 -2.14 -1.34", "H's_wavenumbers_cm⁻¹": [1578, 814, 469], "formation_energy_eV": {"r²SCAN": 2.92, "HSE06": 2.9, "DD-PBE0": 3.34, "HISS": 3.28, "HSE06, relaxed": 2.93}, "of_which_the_images'_correction_in_r²SCAN_eV": 0.1, "a_lower_form_one_hop_away": {"hop": "from H on metal to a hydroxyl", "barrier_in_r²SCAN_eV": 1.14, "formation_energy_eV": {"r²SCAN": 2.46, "HSE06": 2.38, "DD-PBE0": 2.87, "HISS": 2.91, "HSE06, relaxed": 2.41}}, "to_add_for_a_free_energy_eV": {"for its O, against 0.2 bar of O₂": {"100 °C": -0.39}, "for its H, against 0.05 bar of H₂": {"100 °C": 0.29}, "note": "Those two gases can't be in equilibrium together. In H₂, water sets a far lower potential for O, which wasn't calculated."}}, {"charge": "0", "starting_structures": "11, of which 3 gave electrons to the conduction band", "hydrogen_is": "H on metal", "hydrogen": [{"nearest_O_Å": 2.599, "its_metals": "Ga at 1.62 Å (3 O), In at 2.10 Å (4 O)", "Bader_charge_e": -0.44}], "trapped_electrons": {"of_the_highest_filled_level": "In with 4 O has 21% (and gains 0.39 e), In with 4 O has 20% (and gains 0.32 e)", "closest_of_those_metals": "In–In at 3.25 Å, against 3.60 in the perfect film"}, "from_the_chosen_site_Å": 1.03, "film's_change": {"furthest_move": "O by 0.55 Å", "move_over_0.5_Å": "1 O", "bonds_broken": "1 In–O"}, "trapped_electrons'_Kohn–Sham_level_eV": {"r²SCAN": -0.66, "HSE06": -1.25, "DD-PBE0": -2.24, "HISS": -1.82, "HSE06, relaxed": -1.22}, "formation_energy_eV": {"r²SCAN": 3.82, "HSE06": 3.72, "DD-PBE0": 3.77, "HISS": 3.99, "HSE06, relaxed": 3.72}}, {"charge": "−1", "starting_structures": "65, of which 8 gave electrons to the conduction band, 6 went to another place or bonding and 1 trapped their charge elsewhere in the film", "hydrogen_is": "H on metal", "hydrogen": [{"nearest_O_Å": 2.613, "its_metals": "Ga at 1.57 Å (3 O)", "Bader_charge_e": -0.42}], "trapped_electrons": {"of_the_highest_filled_level": "In with 4 O has 22% (and gains 0.65 e), In with 4 O has 18% (and gains 0.52 e)", "closest_of_those_metals": "In–In at 2.85 Å, against 3.60 in the perfect film"}, "from_the_chosen_site_Å": 1.25, "film's_change": {"furthest_move": "In by 0.58 Å", "move_over_0.5_Å": "1 In"}, "atoms_within_3.5_Å_xyz": "H 0.00 0.00 0.00; Ga -0.01 -1.55 0.19; In 1.97 1.01 -1.12; O 0.45 2.54 0.39; O 0.61 -1.87 1.93; O 0.58 -2.38 -1.38; O -1.74 -2.25 0.36; Zn 1.34 1.97 2.05; O 2.76 1.12 1.02; Zn -1.49 2.76 0.45; O -2.34 1.49 1.61; In 1.17 -0.99 -2.99", "H's_wavenumbers_cm⁻¹": [1886, 666, 571], "trapped_electrons'_Kohn–Sham_level_eV": {"r²SCAN": -0.6, "HSE06": -1.24, "DD-PBE0": -2.21, "HISS": -1.77, "HSE06, relaxed": -1.27}, "formation_energy_eV": {"r²SCAN": 3.55, "HSE06": 3.17, "DD-PBE0": 2.77, "HISS": 3.15, "HSE06, relaxed": 3.13}, "of_which_the_images'_correction_in_r²SCAN_eV": 0.12, "to_add_for_a_free_energy_eV": {"for its O, against 0.2 bar of O₂": {"100 °C": -0.39}, "for its H, against 0.05 bar of H₂": {"100 °C": 0.31}, "note": "Those two gases can't be in equilibrium together. In H₂, water sets a far lower potential for O, which wasn't calculated."}}], "level_(+1/−1)_from_the_conduction_edge_eV": {"r²SCAN": 0.32, "HSE06": 0.13, "DD-PBE0": -0.29, "HISS": -0.07, "HSE06, relaxed": 0.1}, "that_level_with_the_lower_forms_one_hop_away_eV": {"r²SCAN": 0.55, "HSE06": 0.39, "DD-PBE0": -0.05, "HISS": 0.12, "HSE06, relaxed": 0.36}, "stable_charge_at_the_conduction_edge,_before_any_hop": {"r²SCAN": "+1", "HSE06": "+1", "DD-PBE0": "−1", "HISS": "−1", "HSE06, relaxed": "+1"}, "those_methods_agree_on_it": false, "formation_energy_of_this_site's_vacancy_with_no_H,_before_any_settling_elsewhere,_by_charge_eV": {"+2": {"r²SCAN": 3.62, "HSE06": 3.92, "DD-PBE0": 4.88, "HISS": 4.88, "HSE06, relaxed": 3.98}, "0": {"r²SCAN": 2.88, "HSE06": 2.62, "DD-PBE0": 2.65, "HISS": 2.82, "HSE06, relaxed": 2.61}}, "energy_of_filling_it_from_H₂,_for_each_H,_with_electrons_at_the_conduction_edge_eV": {"from charge 0 to +1": {"r²SCAN": 0.04, "HSE06": 0.29, "DD-PBE0": 0.7, "HISS": 0.46, "HSE06, relaxed": 0.32}, "from charge +2 to +1": {"r²SCAN": -0.7, "HSE06": -1.02, "DD-PBE0": -1.53, "HISS": -1.59, "HSE06, relaxed": -1.04}}, "notes": ["At charge −1, a start in which the vacancy or its H went to another place or bonding lay 0.6 eV lower in the search.", "In HISS, the other charge is the stable one after that hop."], "note_on_the_runs": "A run of rough relaxations has up to four, with the time of all and the steps of the longest.", "run_times": ["rough r²SCAN relaxations of a search, in our DFT code, 25 runs (168 atoms): 52 to 872 s each on 8 vCPUs (AMD EPYC, Intel Xeon).", "relaxations with a learned potential, and not DFT, 2 runs (168 atoms): 6 to 8 s each on one shared H100.", "rough r²SCAN relaxations of a search, in our DFT code, 21 runs (168 atoms): 193 to 1,698 s each on 4 vCPUs (AMD EPYC, Intel Xeon).", "r²SCAN relaxation and single point, in our DFT code, 4 runs (168 atoms): 211 to 504 s each on 8 vCPUs (AMD EPYC).", "single points in HSE06, DD-PBE0, HISS, with the search for lower states, in our DFT code, 4 runs (168 atoms): 49 to 160 s each on one H200.", "HSE06 relaxation and single point, in our DFT code, 4 runs (168 atoms): 20 to 63 s each on one H200.", "r²SCAN force constants by finite differences, in our DFT code, 3 runs (168 atoms): 310 to 384 s each on 8 vCPUs (AMD EPYC, Intel Xeon).", "the molecule O₂ in each method, in our DFT code (2 atoms): 229 s on 8 vCPUs (AMD EPYC).", "the molecule H₂ in each method, in our DFT code (2 atoms): 53 s on one H200.", "single points in r²SCAN, HSE06, DD-PBE0, HISS, with the search for lower states, in our DFT code (168 atoms): 166 s on one H200.", "single points in HSE06, with the search for lower states, in our DFT code (168 atoms): 36 s on one H200."]}